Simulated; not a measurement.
{"formula": "LiCeI4", "space_group": "P2/m", "property": "relaxed structure and formation energy", "method": {"name": "r²SCAN+rVV10", "program": "dft", "known_error": "On layered crystals in our tests, it missed measured formation enthalpies by 0.08 eV per atom and volumes by 1.9% on average. Its competing phases and elements may have used any of our builds. Put on one zero, their energies agreed within 0.13 meV per atom in nine of ten, but about one magnetic run in fifty ended in another state."}, "notes": ["A learned potential took the relaxation's first steps, and DFT finished it. No distortion of lower symmetry was looked for, except any that an order of spins or orbitals brings, so the crystal may be unstable against one.", "A label such as I1 counts that element's sites, in the structure's order.", "The formation energy is relative to bcc Li, fcc Ce and solid I₂.", "r²SCAN leaves the 4f electron of trivalent Ce at the Fermi level, which can make an insulator a metal. A partly filled 4f shell has several states in r²SCAN, and a calculation can end in one that is up to 0.1 eV per atom above the lowest.", "r²SCAN+rVV10 can choose the wrong magnetic order, or give one to a crystal that really has none.", "The moment on Ce is the spin alone, without the orbital moment, which opposes the spin and is usually larger."], "caution": "Some of these results are doubtful; see the notes after them.", "structure": {"cell": {"a": 6.944, "b": 4.471, "c": 7.512, "beta": 91.28}, "sites": [["Li", "1a", 0, 0, 0], ["Ce", "1f", 0, 0.5, 0.5], ["I", "2m", 0.2643, 0, 0.6768], ["I", "2n", 0.2426, 0.5, 0.1604]], "relaxed_in": "r²SCAN+rVV10", "before_relaxation": {"source": "a calculated one from the Alexandria database", "space_group": "P2/m", "cell": {"a": 7.553, "b": 4.514, "c": 7.654, "beta": 93.11}, "sites": [["Li", "1a", 0, 0, 0], ["Ce", "1f", 0, 0.5, 0.5], ["I", "2m", 0.2436, 0, 0.6809], ["I", "2n", 0.2202, 0.5, 0.1701]]}}, "values": {"formation_energy_eV_per_atom": -1.525, "cohesive_energy_eV_per_atom": 3.49, "band_gap_eV": 1.03, "gap_is_direct": true, "least_direct_gap_eV": 1.03, "density_g_per_cm3": 4.66, "volume_Å3_per_atom": 38.86, "magnetic_order": "ferromagnetic", "kind_of_order_is_decided_in_this_method": false, "net_moment_μB_per_formula_unit": 1.0, "dimensions_of_bonding": 2, "is_polar": false, "nearest_neighbours_Å": {"Li–I": 3.03, "Ce–I": 3.09}, "neighbours": {"Li": "6 I (4 at 3.03 and 2 at 3.08 Å) [LiI₆ octahedron, angles 85 to 95°]", "Ce": "6 I (2 at 3.09 and 4 at 3.17 Å) [CeI₆ octahedron]", "I1": "1 Li at 3.08 Å and 2 Ce at 3.17 Å", "I2": "2 Li at 3.03 Å and 1 Ce at 3.09 Å"}}, "notes_on_the_results": {"notes": ["Another state ties with parallel spins, which are shown by convention.", "Through its 6 I, Li shares edges with 2 Li and 4 Ce. Through its 6 I, Ce shares edges with 4 Li and 2 Ce.", "The strongest bonds, judged by their lengths, form layers, and the shortest contact between those is I–I at 4.25 Å.", "No energy above the hull was calculated in this method.", "The magnetic order is undecided, since the lowest states are too close to rank with confidence.", "The magnetic order is in doubt, since the runs that ranked the orders may have filled the orbitals differently.", "The band gap is direct, at the zone-boundary point k = (0, 0.5, 0). Both edges of the gap belong to the majority spin. The conduction bands are as low at a point near k = (0.44, 0.31, −0.5), to within 0.01 eV. The calculation leaves out spin–orbit coupling, which may narrow its gap. In our tests on 207 iodides, it took 0.2 eV off the gap in the median, and up to 0.5. Here k is in the reciprocal axes of the conventional cell.", "Beside the open 4f shell of trivalent Ce, the gap in r²SCAN+rVV10 usually opens at the 4f levels, and one of this size was typically a third of HSE06's in our tests.", "The f electrons can settle in several states here, and a plain start needn't reach the lowest. So after a first relaxation and search of the magnetic orders, the DFT code searched for it, on coarse settings and with no symmetry imposed. The r²SCAN+rVV10 structure and order were then found again, starting from that search's orbitals. A lower state may still exist, as in a larger cell. Each search of the orbitals was also tried with a negligible U, of 10⁻⁶ eV, which can change where it ends. The crystal isn't compared with competing phases, since their orbitals weren't searched in that way. The ground state wasn't run with spin–orbit coupling, since such a run can't be started from chosen orbitals here."]}, "run_times": {"relaxation_and_ground_state": ["The learned potential PET-MAD, first guess at the structure, which DFT may not use (6 atoms): 11 s on 4 vCPUs (Intel Xeon).", "r²SCAN+rVV10 single point, 23 runs: from 35 s (6 atoms, 48 k-points, light settings) to 3.8 min (12 atoms, 24 k-points, spin-polarised, light settings) on 4 vCPUs, summing to 39 min.", "r²SCAN+rVV10 single point, 14 runs (spin-polarised): from 18 s (12 atoms, 48 k-points, light settings) to 8.6 min (12 atoms, 105 k-points) on 16 vCPUs, summing to 29 min.", "r²SCAN+rVV10 single point (6 atoms, 90 k-points, spin-polarised): 57 s on 8 vCPUs (Intel Xeon).", "r²SCAN+rVV10 relaxation, 6 runs (spin-polarised): from 36 s (6 atoms, 168 k-points, 2 steps) to 13 min (12 atoms, 105 k-points, 2 steps) on 16 vCPUs, summing to 33 min.", "r²SCAN+rVV10 relaxation (12 atoms, 84 k-points, spin-polarised, 2 steps): 5.2 min on 32 vCPUs (Intel Xeon).", "r²SCAN+rVV10 relaxation, 3 runs (spin-polarised): from 3.8 min (6 atoms, 48 k-points, 9 steps) to 4.2 min (6 atoms, 168 k-points, 2 steps) on 4 vCPUs (Intel Xeon), summing to 12 min.", "r²SCAN+rVV10 single point (6 atoms, 90 k-points, light settings): 12 s on 4 vCPUs (Intel Xeon).", "r²SCAN+rVV10 search for the lowest filling of the orbitals, 2 runs (6 atoms, 18 k-points, spin-polarised, light settings): 46 to 51 s each on 8 vCPUs (Intel Xeon).", "r²SCAN+rVV10 search for the lowest filling of the orbitals, 4 runs (spin-polarised, light settings): from 2.2 min (6 atoms, 18 k-points) to 8.6 min (12 atoms, 9 k-points) on 4 vCPUs (Intel Xeon), summing to 16 min.", "r²SCAN+rVV10 single point with band energies, 2 runs (6 atoms, 168 k-points, spin-polarised): 1.9 min (bands at 44 k-points) and 5.2 min (bands at 96 k-points) on 4 vCPUs (Intel Xeon).", "Together these used 25 vCPU-hours."]}}